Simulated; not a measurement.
{"formula": "ScNiRu2B", "space_group": "P4/mmm", "property": "Mössbauer parameters", "of": {"nucleus": "99Ru"}, "method": {"name": "r²SCAN", "program": "dft", "known_error": "In our tests its isomer shifts missed 11 measured ones by 0.06 mm/s on average, of a range of 1.9."}, "notes": ["The parameters are for atoms at rest. Velocities are for the γ ray of 89.4 keV. The coupling is eQVzz, for the excited level's tabulated quadrupole moment Q of +231 mb (Stone, IAEA, INDC(NDS)-0833, 2021).", "The hyperfine field rests on the calculated magnetic order, leaves out its orbital and dipolar parts, which can be as large, and isn't given as a value. In our tests on two oxides, with parallel spins, it was 0.9 and 2.9 times the measured one.", "The isomer shift is against Ru metal, from the density at the nucleus by a straight line that is fitted to the measured shifts of 11 sites. Four of those are complex ions, which we calculated in salts of our own choice. We haven't compared this nucleus's calculated couplings with measured ones.", "The gradients are those of the magnetic state, whose order, uneven filling of the orbitals or slight distortion can give a site a gradient or an asymmetry that the structure's symmetry forbids.", "Where the asymmetry is near 1, the signs and Vzz's axis say little."], "caution": "The crystal's structure or ground state is in some doubt; see the notes after the results.", "structure": {"cell": {"a": 4.116, "c": 3.823}, "sites": [["Sc", "1a", 0, 0, 0], ["Ni", "1c", 0.5, 0.5, 0], ["Ru", "2e", 0, 0.5, 0.5], ["B", "1d", 0.5, 0.5, 0.5]], "relaxed_in": "r²SCAN", "starting_structure": "a calculated one from the Alexandria database"}, "values": {"sites": {"Ru": {"isomer_shift_mm_per_s": -0.22, "quadrupole_coupling_mm_per_s": 0.78, "Vzz_1e21_V_per_m2": 10.1, "asymmetry": 0.94, "Vzz_axis": "along c", "contact_hyperfine_field_T": null}}}, "ground_state": {"method": "r²SCAN", "program": "dft", "energy_above_hull_meV_per_atom": 90, "magnetic_order": "ferromagnetic", "kind_of_order_is_decided_in_this_method": false}, "notes_on_the_results": {"notes": ["At Ru the calculation gives a contact hyperfine field of −4.0 T, counted as positive along the crystal's net spin moment.", "By Löwdin's projections, Ru's d orbitals hold 7.37 electrons, and dxy + dx²−y² − (dxz + dyz)/2 − dz² is −0.12, with z along the axis of Vzz. These counts move charge from anions to cations, so they compare only between sites with like neighbours, and to about 0.03 electron. A positive imbalance makes Vzz more positive, but uneven p orbitals, which aren't counted, often outweigh it.", "The remaining notes are on the crystal's structure and ground state.", "The magnetic order is undecided, since the lowest states are too close to rank with confidence. DFT often gives a metal weak moments that the real one lacks, so this one's may not be real."]}, "run_times": {"this_property": ["r²SCAN single point with electric field gradients (5 atoms, 5,880 k-points, spin-polarised): 43 s on 16 vCPUs (AMD EPYC).", "r²SCAN single point with electric field gradients (5 atoms, 2,816 k-points, spin-polarised): 91 s on 4 vCPUs (AMD EPYC).", "r²SCAN single point (5 atoms, 1,296 k-points, spin-polarised): 54 s on 4 vCPUs (AMD EPYC).", "Together these used 21 vCPU-minutes."]}}